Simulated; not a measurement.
{"formula": "K2NpS3", "space_group": "C2/m", "property": "band gap", "method": {"name": "HSE06, without phonons or spin–orbit coupling", "program": "dft", "known_error": "We have no test on such magnets, and in our tests on four magnetic dioxides of actinides HSE06 missed the measured gap by 0.3 eV on average."}, "notes": ["Whether the gap is direct is judged in the zone of the magnetic cell, which is twice as large as the crystal's primitive cell and folds its bands.", "Spin–orbit coupling, which is left out, splits a partly filled f shell, and may change this gap markedly.", "The remaining notes are on the crystal's structure and ground state.", "A partly filled 5f shell has several states in r²SCAN, and a calculation can end in one that is up to 0.1 eV per atom above the lowest, with another gap and another ranking of the magnetic orders.", "The ground state's moments on neptunium are the spins alone, without the orbital moments that spin–orbit coupling brings. The real moments on neptunium, and their order, may be quite different, or they may vanish.", "r²SCAN puts the filled 5f levels of neptunium too high and the empty ones too low, so the real gap may be much wider than r²SCAN's.", "r²SCAN+rVV10 can choose the wrong magnetic order, or give one to a crystal that really has none."], "caution": "Some of these results are doubtful; see the notes after them.", "structure": {"cell": {"a": 7.228, "b": 12.499, "c": 7.63, "beta": 108.57}, "sites": [["K", "2a", 0, 0, 0], ["K", "2d", 0, 0.5, 0.5], ["K", "4g", 0, 0.3461, 0], ["Np", "4h", 0, 0.1678, 0.5], ["S", "4i", 0.1972, 0, 0.7051], ["S", "8j", 0.242, 0.1871, 0.2909]], "relaxed_in": "r²SCAN+rVV10", "starting_structure": "a calculated one from the Alexandria database"}, "values": {"band_gap_eV": 2.61, "gap_type": "indirect, but nearly direct", "least_direct_gap_eV": 2.63, "band_gap_with_spin_orbit_eV": null}, "ground_state": {"method": "r²SCAN+rVV10", "program": "dft", "energy_above_hull_meV_per_atom": 0, "band_gap_eV": 1.19, "band_gap_with_spin_orbit_eV": 1.0, "magnetic_order": "antiferromagnetic"}, "notes_on_the_results": {"notes": ["HSE06's state is the lower of two that were found with the d or f orbitals filled differently, by 18 meV per atom.", "HSE06 with spin–orbit coupling isn't set up here for magnets. The change that the coupling makes in r²SCAN+rVV10 would leave a gap of 2.43 eV, but what it does to this partly filled shell there needn't hold in HSE06."]}, "run_times": {"this_property": ["HSE06 single point with band energies, 2 runs (24 atoms, 12 k-points, bands at 8 k-points, spin-polarised): 8.4 to 15 min each on 32 vCPUs (AMD EPYC).", "PBEsol+U single point, 2 runs (24 atoms, 4 k-points, spin-polarised): 13 to 28 s each on 4 vCPUs (AMD EPYC).", "PBEsol+U search for the lowest filling of the orbitals (24 atoms, 4 k-points, spin-polarised, light settings): 3.8 min on 4 vCPUs (AMD EPYC).", "Together these used 13 vCPU-hours."]}}